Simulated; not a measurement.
{"formula": "SrVHO2", "space_group": "P4/mmm", "property": "lattice thermal conductivity", "of": {"temperature_K": 600}, "method": {"name": "the phonons' Boltzmann equation with three-phonon, four-phonon and isotope scattering but none by spins, and wave-like tunnelling between branches, on forces from r²SCAN", "program": "The DFT code, phono3py 4.13 and FourPhonon 1.3, with our own scripts for the force constants", "known_error": "Our test against measurement left out runs that failed such a check."}, "notes": ["The crystal is taken as perfectly ordered, and any mixing of its elements on one kind of site, as in a solid solution, would usually lower the conductivity, and greatly if their masses differ widely.", "The forces are those of the antiferromagnetic state that was calculated, at 0 K. Heat that the spins carry is left out, and so is their scattering of phonons. That scattering would lower the lattice's part, above all where the spins are disordered. In our test at 300 K, MnF₂, MnO and MnTe, and NiO and Fe₂O₃ with a U, came out at 0.7 to 1.4 times their measured conductivities, but Cr₂O₃ at 3.4 times.", "Wavevectors q are in the reciprocal axes of the conventional cell.", "The remaining notes are on the crystal's structure and ground state.", "r²SCAN can choose the wrong magnetic order, or give one to a crystal that really has none."], "caution": "Some of these results are doubtful; see the notes after them.", "values": {"conductivity_W_per_m_K": null}, "structure": {"cell": {"a": 3.929, "c": 3.661}, "sites": [["Sr", "1a", 0, 0, 0], ["V", "1d", 0.5, 0.5, 0.5], ["O", "2e", 0, 0.5, 0.5], ["H", "1c", 0.5, 0.5, 0]], "relaxed_in": "r²SCAN", "starting_structure": "a calculated one from the Open Quantum Materials Database"}, "ground_state": {"method": "r²SCAN", "program": "dft", "energy_above_hull_meV_per_atom": 0, "magnetic_order": "antiferromagnetic"}, "notes_on_the_results": {"notes": ["The conductivity isn't settled, since the fitted force constants miss the harmonic forces by 5.3%, where the limit is 5%. That is a failure of the fit, which in a magnet or a metal can come of the electrons changing their state as the atoms move.", "The solution itself came to 5.23 W/(m K), as a mean over directions. That and the figures below may be far off, and count as no values. The force constants were fitted to the forces in 62 randomly displaced supercells, with Born charges found by perturbation theory with PBEsol+U, on the crystal as relaxed in that, with a U of 2.4 eV on V.", "By direction, the solution came to 5.97 W/(m K) in the plane of a and b, and 3.74 along c.", "The heat capacity is 3.22 MJ/(m³ K). In displacements as large as classical thermal motion's, the cubic forces are 21% of the harmonic ones. The strongest bonds set that figure, which says little of a loosely held atom. Over all the modes, most of which carry little heat, the phonons' widths are on average 4.6% of their frequencies. Four-phonon collisions make 15% of the scattering of those that carry the heat.", "Half of the heat is carried by phonons below 131 cm⁻¹, and nine tenths below 379, in a spectrum that reaches 1825 and whose widest gap runs from 837 to 1428. Half is carried by free paths of over 5.0 nm, in modes that hold 2.7% of the heat capacity. Half is carried by phonons that are faster than 3.9 km/s, and half by those that live longer than 1.5 ps. These medians follow whichever modes still carry the heat, so more scattering can raise them.", "By frequency, in steps of 100 cm⁻¹ from zero, the shares of the heat are 42, 18, 21, 8, 4 and 1%, with 5% above 600. By branch, counted from the lowest at each wavevector, the first 6 carry 12, 18, 23, 5, 9 and 7%, and the other 9 together 26%.", "These are the 8 modes with the largest shares of the heat on this mesh of 2,535 wavevectors, each with its number of equivalent wavevectors, its frequency, speed and lifetime, and their joint share: branch 2 at q = (1/13, 0, 0), ×4, 31 cm⁻¹, 4.5 km/s, 50 ps, 4.7%; branch 3 at q = (1/13, 0, 0), ×4, 51 cm⁻¹, 7.5 km/s, 16 ps, 3.9%; branch 3 at q = (1/13, 1/13, 0), ×4, 72 cm⁻¹, 7.5 km/s, 14 ps, 3.1%; branch 2 at q = (1/13, 0, 1/15), ×8, 39 cm⁻¹, 4.2 km/s, 19 ps, 2.5%; branch 3 at q = (1/13, 0, 1/15), ×8, 61 cm⁻¹, 6.6 km/s, 7.5 ps, 2.4%; branch 3 at q = (0, 0, 1/15), ×2, 40 cm⁻¹, 6.4 km/s, 28 ps, 2.4%; branch 1 at q = (1/13, 0, 1/15), ×8, 39 cm⁻¹, 4.2 km/s, 15 ps, 1.9%; branch 3 at q = (1/13, 1/13, 1/15), ×8, 78 cm⁻¹, 6.8 km/s, 5.9 ps, 1.8%. The modes nearest Γ also stand for the longer waves that the mesh misses, so their shares, and those of the lowest frequencies, depend on the mesh.", "It would be 34% higher without four-phonon scattering, the same with one isotope of each element, and 1% lower by relaxation times, which treat every collision as resisting the flow. The rise without four-phonon scattering is more than those collisions' share suggests, partly since it rests on modes with little other scattering, which are sampled coarsely. Tunnelling between modes gives 7% of it, or 0.35 W/(m K), which is left out of the shares of the heat above. Our own correction for the longest sound waves, which phono3py's mesh samples poorly, gives 10% of the conductivity. In grains of 100 nm, whose walls scatter every phonon, it is 4.29 W/(m K), or 82% as much. That includes 0.35 W/(m K) of tunnelling, which was calculated again with the walls' scattering added to the modes' widths. Of the heat in those grains, tunnelling aside, half is carried below 195 cm⁻¹ and nine tenths below 424, and the lowest three branches carry 44%. With tunnelling, the conductivity within such a grain is 4.94 W/(m K) along a, 4.94 along b and 3.00 along c. Tunnelling isn't calculated again for the mean values without four-phonon scattering and with one isotope of each element, but is held at 0.35 W/(m K).", "By the fitted force constants, the lowest optical mode at Γ is 163 cm⁻¹, moving the atoms mostly along c, with 49% of its kinetic energy on Sr, 31% on V and 20% on O; and the lowest mode of the waves that double the cell, at X, is 108 cm⁻¹, moving the atoms mostly along c, with 99% of its kinetic energy on Sr. A mode can be low because its atoms are heavy, so these shares needn't show which atom is held most loosely.", "At 600 K its phonons are strongly damped. Heat then also shifts their frequencies, which is left out, and can change the value by a third or more. Hydrogen's zero-point motion is large, and its effect on the force constants is left out. In our test, r²SCAN gave LiH 1.5 times its measured conductivity, and NaH 3 times a pressed pellet's.", "A separate calculation of its harmonic spectrum, by frozen waves, found no imaginary mode at its own wavevectors.", "The remaining notes are on the crystal's structure and ground state.", "Without a U, the gap in r²SCAN of a compound with moments on an open d shell can be several times too narrow."]}, "run_times": {"this_property": ["Drawing of randomly displaced supercells: 1 s on 4 vCPUs (Intel Xeon).", "r²SCAN single point, 66 runs (spin-polarised): from 20 s (30 atoms, 60 k-points) to 3.0 min (50 atoms, 45 k-points) on 16 vCPUs, summing to 82 min.", "PBEsol+U single point, 6 runs (10 atoms, spin-polarised): from 5 s (75 k-points, light settings) to 13 s (8×8×8 k-mesh) on 4 vCPUs, summing to 48 s.", "PBEsol+U search for the lowest filling of the orbitals, 2 runs (10 atoms, 3×3×3 k-mesh, spin-polarised, light settings): 3 to 12 s each on 4 vCPUs (Intel Xeon).", "PBEsol+U relaxation (10 atoms, 192 k-points, spin-polarised, 5 steps): 15 s on 4 vCPUs (Intel Xeon).", "PBEsol+U single point with band energies, 3 runs (10 atoms, 7×7×7 k-mesh, spin-polarised): from 10 s (bands at 17 k-points) to 22 s (bands at 107 k-points) on 4 vCPUs (Intel Xeon), summing to 44 s.", "PBEsol+U DFPT permittivity and Born charges with their ground state (10 atoms, 192 k-points, further k-points of its own for the field's response, spin-polarised): 28 s on 16 vCPUs (Intel Xeon).", "phono3py and FourPhonon, phonon Boltzmann transport with three-phonon scattering and randomly sampled four-phonon processes, after a fit of force constants to given forces (5 atoms, 2,535 three-phonon q-points): 3.9 min on 16 vCPUs (Intel Xeon).", "Together these used 23 vCPU-hours."]}}